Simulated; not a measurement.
{"material": "amorphous Co₃₁Ni₂₆Fe₂₃B₂₀", "nominal_atomic_percent": {"B": 20.0, "Co": 31.0, "Fe": 23.0, "Ni": 26.0}, "how_its_cells_were_made": "The learned potential PET-OMat-S 1.0 cooled 4 melts of about 100 atoms (starting temperature 2700 to 3000 K) at 74 to 82 K/ps, with its pressure corrected to DFT's, to 45% of their starting temperature, and then to 300 K in a few ps. VASP, in r²SCAN at one k-point, with collinear spin from a ferromagnetic start, then relaxed each glass's atoms and volume at 0 K. So fast a quench leaves more disorder than a real glass has, and the composition may really crystallise or unmix.", "cell": "Number 2 of 4. One cell's values scatter about the glass's.", "atoms_in_the_cell": {"B": 20, "Co": 32, "Fe": 23, "Ni": 26}, "structure": {"method": "A learned potential's quench, relaxed in r²SCAN by VASP.", "cubic_cell_side_angstrom": 10.041, "positions_angstrom": {"B": [[5.98, 6.69, 7.94], [3.17, 2.95, 6.11], [1.23, 5.55, 5.51], [0.35, 3.05, 8.6], [6.32, 0.62, 9.03], [7.81, 1.52, 6.15], [2.14, 0.23, 8.89], [0.36, 2.58, 3.67], [7.85, 4.4, 3.79], [6.09, 9.25, 5.01], [4.41, 6.21, 5.04], [10.01, 9.54, 1.42], [8.86, 7.97, 4.91], [0.16, 6.31, 0.31], [3.48, 0.38, 2.58], [4.96, 5.98, 2.1], [5.01, 1.0, 7.94], [9.76, 5.06, 6.23], [5.12, 3.14, 1.37], [7.47, 1.28, 2.68]], "Co": [[2.5, 4.16, 8.46], [6.24, 1.19, 4.45], [3.93, 4.25, 2.71], [9.81, 1.81, 0.51], [2.17, 3.41, 4.42], [6.53, 0.09, 6.84], [5.47, 1.08, 1.86], [3.12, 1.84, 7.83], [9.58, 0.95, 2.83], [1.9, 6.71, 7.56], [9.95, 4.43, 4.24], [1.19, 3.49, 6.59], [2.64, 5.88, 3.99], [4.56, 4.01, 4.94], [8.45, 5.45, 0.41], [1.8, 1.04, 3.5], [1.2, 7.87, 1.21], [3.72, 9.61, 7.12], [2.08, 6.14, 9.8], [8.15, 9.91, 4.81], [6.64, 2.43, 7.85], [0.98, 5.58, 2.12], [9.21, 9.55, 6.87], [2.35, 1.0, 5.75], [3.37, 2.16, 1.53], [7.87, 9.14, 8.85], [0.5, 6.98, 4.02], [4.06, 6.2, 8.15], [6.4, 9.32, 2.94], [9.64, 7.46, 8.59], [6.08, 5.48, 3.75], [5.39, 8.57, 8.43]], "Fe": [[3.74, 4.58, 0.4], [8.52, 1.23, 8.54], [8.9, 3.26, 6.83], [4.61, 7.56, 3.54], [6.27, 3.11, 3.09], [0.61, 9.29, 4.79], [8.79, 3.49, 2.02], [7.49, 7.83, 6.83], [6.18, 9.12, 0.49], [7.0, 2.38, 0.52], [7.99, 5.49, 7.6], [0.05, 1.53, 5.47], [8.33, 2.41, 4.24], [4.91, 6.87, 0.16], [4.09, 8.8, 1.49], [4.7, 3.8, 7.44], [4.73, 2.56, 9.5], [0.2, 5.2, 8.26], [2.63, 7.78, 5.52], [6.73, 7.2, 1.9], [6.79, 3.56, 5.66], [3.06, 5.16, 6.25], [10.01, 7.15, 6.33]], "Ni": [[8.09, 0.21, 1.11], [5.84, 5.67, 6.3], [4.82, 1.78, 6.12], [0.53, 4.17, 0.26], [7.15, 7.01, 9.44], [2.34, 8.61, 3.19], [7.02, 7.59, 4.41], [4.03, 1.98, 3.81], [1.39, 3.2, 2.16], [1.4, 9.03, 7.29], [6.17, 4.77, 8.98], [2.82, 8.34, 9.27], [0.25, 9.61, 9.47], [4.17, 9.75, 4.53], [3.12, 6.6, 1.84], [4.06, 0.34, 9.67], [8.61, 6.01, 2.8], [1.92, 0.16, 1.14], [6.31, 4.78, 1.32], [8.47, 3.56, 9.19], [5.06, 7.92, 6.06], [1.95, 2.2, 9.79], [8.14, 5.73, 5.25], [8.94, 8.59, 2.97], [8.87, 7.87, 0.78], [0.74, 1.3, 7.81]]}}, "density": {"method": "The volume that VASP's r²SCAN gave after the learned potential's quench.", "known_error": "Against 31 measured amorphous metals it was 3% high on average, and its root-mean-square error in a change was 9%.", "g_per_cm3": 8.06}}